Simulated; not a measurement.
{"formula": "CuCoMnO4", "space_group": "P4_122", "property": "magnetic ground state among collinear orders", "method": {"name": "r²SCAN+U (U = 3 eV on Cu, 2.3 eV on Co and 1.7 eV on Mn)", "program": "dft", "known_error": "On oxides and halides with a U in our tests, it told rightly whether a magnet has a net moment or is an antiferromagnet in 158 of 184, missed measured ordered moments by 0.3 μB on average, and gave an order to 10 of 11 that really have none. Its competing phases and elements may have used any of our builds. Put on one zero, their energies agreed within 0.13 meV per atom in nine of ten, but about one magnetic run in fifty ended in another state."}, "notes": ["The moments are spins alone, and a site's is that within a sphere whose radius is about 0.4 of its atom's shortest bond.", "A label such as O1 counts that element's sites, in the structure's order.", "In our tests on oxides, the gap in r²SCAN with a U missed measured ones by 0.5 eV on average, and was about as often too wide as too narrow."], "caution": "Some of these results are doubtful; see the notes after them.", "values": {"magnetic_order": "ferromagnetic", "kind_of_order_is_decided_in_this_method": true, "net_moment_μB_per_formula_unit": 3.0, "magnetisation_T": 0.51, "site_moments_μB": {"Cu": -0.14, "Co": 0.05, "Mn": 2.85, "O1": -0.05, "O2": -0.06}, "list_of_orders": [{"order": "parallel spins", "energy_meV_per_magnetic_atom": 0}, {"order": "spins opposed in none of the Mn–Mn pairs at 2.92 Å and half at 4.98 Å", "energy_meV_per_magnetic_atom": 6.5}, {"order": "spins opposed in none of the Mn–Mn pairs at 2.92 Å and all at 4.98 Å", "energy_meV_per_magnetic_atom": 7.7}, {"order": "spins opposed in half of the Mn–Mn pairs at 2.92 Å and 1/3 at 4.98 Å", "energy_meV_per_magnetic_atom": 15.8}, {"order": "spins opposed in all of the Mn–Mn pairs at 2.92 Å and 1/3 at 4.98 Å", "energy_meV_per_magnetic_atom": 24}]}, "structure": {"cell": {"a": 5.772, "c": 8.192}, "sites": [["Cu", "4c", 0.2473, 0.2473, 0.375], ["Co", "4a", 0, 0.2486, 0], ["Mn", "4b", 0.5, 0.2454, 0], ["O", "8d", 0.0299, 0.2491, 0.766], ["O", "8d", 0.25, 0.4707, 0.9849]], "relaxed_in": "r²SCAN+U (U = 3 eV on Cu, 2.3 eV on Co and 1.7 eV on Mn)", "starting_structure": "a calculated one from the Open Quantum Materials Database"}, "ground_state": {"method": "r²SCAN+U", "program": "dft", "energy_above_hull_meV_per_atom": 39}, "notes_on_the_results": {"notes": ["By their coarse meshes of k-points, the list's energies can be several meV off.", "One compound that might be among its lowest competing phases, Cu₂Co₃MnO₈ (structure by analogy, space group P4_332, with 56 atoms in its primitive cell), went uncalculated, so the energy above the hull may be too low.", "This is the lowest state found from 13 collinear starts. The list's distances and energies, per Mn, are from rougher runs with fewer k-points, on the structure relaxed from parallel spins. With the full k-points, and relaxed only where that promised a gain, the best other state lies 6.5 meV per Mn higher. The list leaves out further states, from +17.2 up.", "A run that starts from free atoms' orbitals, with high parallel spins, ends instead in another insulating state. That lies 149 meV per atom above the lowest state that a search of the orbitals finds, with both on a starting guess that a learned potential had relaxed and DFT hadn't."]}}